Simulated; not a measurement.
{"formula": "NiIrSe6", "space_group": "P-1", "property": "effective masses", "method": {"name": "r²SCAN without spin–orbit coupling or phonons, as the bare bands' conductivity masses, averaged over each edge's carriers at 300 K", "program": "The DFT code and BoltzTraP2 26.3.1", "known_error": "We have no test on magnets, whose masses depend strongly on the functional."}, "notes": ["A carrier's mass is the harmonic mean over directions.", "The distance to the next band is the least at one k-point, among the states within 0.1 eV of the edge.", "The moments are held in their order, which a real crystal may have lost at 300 K. Another order, even of nearly the same energy, can halve or double a heavy mass.", "The remaining notes are on the crystal's structure and ground state.", "r²SCAN can choose the wrong magnetic order, or give one to a crystal that really has none."], "caution": "Some of these results are doubtful; see the notes after them.", "structure": {"cell": {"a": 5.804, "b": 5.827, "c": 5.994, "alpha": 100.96, "beta": 111.43, "gamma": 91.23}, "sites": [["Ni", "1a", 0, 0, 0], ["Ir", "1e", 0.5, 0.5, 0], ["Se", "2i", 0.064, 0.3397, 0.8804], ["Se", "2i", 0.3201, 0.8608, 0.8783], ["Se", "2i", 0.4401, 0.3436, 0.5656]], "relaxed_in": "r²SCAN", "starting_structure": "a calculated one from the Alexandria database"}, "values": {"electron_mass_mₑ": 2.1, "electron_masses_by_direction_mₑ": {"at 8° from a": 1.5, "at 19° from the normal to the ab plane": 1.8, "at 18° from b": 4.6}, "electron_density_of_states_mass_mₑ": 2.1, "effective_density_of_conduction_states_at_300_K_per_cm3": 7.9e+19, "distance_to_the_next_conduction_band_of_its_spin_eV": 0.61, "hole_mass_mₑ": 1.6, "hole_masses_by_direction_mₑ": {"at 24° from [1−1−1]": 0.75, "at 20° from the normal to the bc plane": 3.5, "at 19° from b": 5.0}, "hole_density_of_states_mass_mₑ": 2.8, "effective_density_of_valence_states_at_300_K_per_cm3": 1.2e+20, "distance_to_the_next_valence_band_of_its_spin_eV": 0.2}, "ground_state": {"method": "r²SCAN", "program": "dft", "energy_above_hull_meV_per_atom": 65, "magnetic_order": "antiferromagnetic"}, "notes_on_the_results": {"notes": ["The gap of these bands, 0.20 eV, is well under HSE06's, 0.89, so their edges may be other states than the real ones, or have other shapes.", "The magnetic cell is twice as large as the crystal's primitive cell. That folds the bands, so the next band can be the same one, brought from another wavevector.", "The remaining notes are on the crystal's structure and ground state.", "The ground state's band edges weren't searched for again with spin–orbit coupling, so its gap with that may be too wide.", "In r²SCAN, a gap as narrow as this crystal's is often half the real one, or less."]}, "run_times": {"this_property": ["r²SCAN single point with band energies, 5 runs (16 atoms, 288 k-points, spin-polarised): from 82 s (bands at 85 k-points) to 2.6 min (bands at 320 k-points) on 16 vCPUs (AMD EPYC), summing to 10 min.", "BoltzTraP2, band interpolation and Boltzmann transport (16 atoms, 10 bands, 612 irreducible k-points): 11 s on 4 vCPUs (AMD EPYC).", "Together these used 2.8 vCPU-hours."]}}